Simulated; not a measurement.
{"formula": "Na5TeO6", "space_group": "C2/m", "property": "band gap", "method": {"name": "HSE06, without phonons or spin–orbit coupling", "program": "dft", "known_error": "We have no test on such magnets, and in our tests on 44 magnetic insulators of 3d metals HSE06 missed the measured gap by 0.7 eV on average."}, "notes": ["HSE06 with spin–orbit coupling isn't set up here for magnets.", "Spin–orbit coupling, which is left out, may change this gap.", "The remaining notes are on the crystal's structure and ground state.", "Without a U, r²SCAN can turn an insulating oxide or halide with moments into a metal.", "r²SCAN can give a metal moments that are too large, or that the real one lacks, and can choose the wrong order."], "caution": "The crystal's structure or ground state is in some doubt; see the notes after the results.", "structure": {"cell": {"a": 5.742, "b": 9.836, "c": 5.643, "beta": 111.37}, "sites": [["Na", "2a", 0, 0, 0], ["Na", "4g", 0, 0.323, 0], ["Na", "4h", 0, 0.1687, 0.5], ["Te", "2d", 0, 0.5, 0.5], ["O", "4i", 0.2946, 0, 0.7063], ["O", "8j", 0.211, 0.3604, 0.7179]], "relaxed_in": "r²SCAN", "starting_structure": "a calculated one from the Alexandria database"}, "values": {"band_gap_eV": 0.49, "gap_type": "direct", "valence_top_at": "Γ", "conduction_bottom_at": "Γ", "least_direct_gap_eV": 0.49, "band_gap_with_spin_orbit_eV": null, "sizes_of_the_largest_moments_within_atomic_spheres_μB": {"O": 0.28}}, "ground_state": {"method": "r²SCAN", "program": "dft", "energy_above_hull_meV_per_atom": 36, "band_gap_eV": 0.0, "band_gap_with_spin_orbit_eV": 0.0, "magnetic_order": "ferromagnetic", "kind_of_order_is_decided_in_this_method": false}, "notes_on_the_results": {"notes": ["Both edges belong to the minority spin.", "The remaining notes are on the crystal's structure and ground state.", "The magnetic order is undecided, since the lowest states are too close to rank with confidence.", "The ground state's Fermi level lies about 0.2 eV below a gap of about 3.2 eV, with 1 hole between them for every 12 atoms."]}, "run_times": {"this_property": ["HSE06 single point with band energies, 2 runs (12 atoms, 5×5×5 k-mesh, spin-polarised): 33 s (bands at 5 k-points) and 60 s (bands at 9 k-points) on 16 vCPUs."]}}